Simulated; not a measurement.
{"formula": "PdGeS", "space_group": "Pca2_1", "property": "Raman spectrum", "method": {"name": "harmonic modes at Γ, from force constants, Born charges and Raman tensors by perturbation theory in r²SCAN, with Placzek's formula for a powder's areas at 532 nm and 300 K, off resonance", "program": "The DFT code, with our own scripts for the modes, their symmetries and their areas", "known_error": "In our tests on 40 insulators, half of 110 measured Raman lines were met within 1.4%, and nine in ten within 7%."}, "notes": ["Strongest means of largest area. Widths aren't calculated, and a narrow line may stand taller.", "Only a few kinds of bond are examined in naming a mode's motion, so it may also stretch others.", "Polar modes are given at their transverse frequencies, with only the Raman area that is scattered within about 15 cm⁻¹ of those. Their longitudinal and oblique waves scatter at other frequencies, and are left out of the lines, the total and the shares.", "Stability away from Γ wasn't calculated."], "caution": "Some of these results are doubtful; see the notes after them.", "structure": {"cell": {"a": 5.909, "b": 5.969, "c": 5.872}, "sites": [["Pd", "4a", 0.0041, 0.2496, 0], ["Ge", "4a", 0.1089, 0.367, 0.3905], ["S", "4a", 0.1153, 0.8616, 0.1113]], "relaxed_in": "r²SCAN", "starting_structure": "a calculated one, made by putting other elements into a structure from the Materials Project or the Crystallography Open Database and relaxing it with the learned potential PET-OMat"}, "values": {"lines_allowed_by_symmetry": 33, "strongest_line_cm-1": null, "strongest_line_percent_of_area": null, "strongest_line_efficiency_1e-9_per_cm_per_sr": null, "total_efficiency_1e-9_per_cm_per_sr": null, "lines": [{"frequency_cm-1": 112, "symmetry": "B2", "area_percent_of_strongest": null, "kinetic_energy_and_motion": "Pd 49%, Ge 43%"}, {"frequency_cm-1": 112, "symmetry": "A1", "area_percent_of_strongest": null, "kinetic_energy_and_motion": "Pd 50%, Ge 41%"}, {"frequency_cm-1": 113, "symmetry": "A2", "area_percent_of_strongest": null, "kinetic_energy_and_motion": "Ge 49%, Pd 39%"}, {"frequency_cm-1": 117, "symmetry": "B1", "area_percent_of_strongest": null, "kinetic_energy_and_motion": "Pd 51%, Ge 38%"}, {"frequency_cm-1": 122, "symmetry": "A2", "area_percent_of_strongest": null, "kinetic_energy_and_motion": "Pd 59%, Ge 37%"}, {"frequency_cm-1": 125, "symmetry": "A2", "area_percent_of_strongest": null, "kinetic_energy_and_motion": "Pd 63%, Ge 30%"}, {"frequency_cm-1": 165, "symmetry": "A1", "area_percent_of_strongest": null, "kinetic_energy_and_motion": "Pd 50%, Ge 47%"}, {"frequency_cm-1": 167, "symmetry": "B2", "area_percent_of_strongest": null, "kinetic_energy_and_motion": "Pd 70%, Ge 28%"}, {"frequency_cm-1": 167, "symmetry": "B1", "area_percent_of_strongest": null, "kinetic_energy_and_motion": "Pd 72%, Ge 25%"}, {"frequency_cm-1": 191, "symmetry": "A2", "area_percent_of_strongest": null, "kinetic_energy_and_motion": "Pd 60%, Ge 35%"}, {"frequency_cm-1": 193, "symmetry": "B1", "area_percent_of_strongest": null, "kinetic_energy_and_motion": "Pd 47%, Ge 46%"}, {"frequency_cm-1": 194, "symmetry": "B2", "area_percent_of_strongest": null, "kinetic_energy_and_motion": "Pd 48%, Ge 46%"}, {"frequency_cm-1": 196, "symmetry": "A1", "area_percent_of_strongest": null, "kinetic_energy_and_motion": "Pd 63%, Ge 32%"}, {"frequency_cm-1": 198, "symmetry": "A1", "area_percent_of_strongest": null, "kinetic_energy_and_motion": "Ge 65%, S 19%, Pd 16%"}, {"frequency_cm-1": 207, "symmetry": "A1", "area_percent_of_strongest": null, "kinetic_energy_and_motion": "Ge 58%, Pd 29%"}, {"frequency_cm-1": 208, "symmetry": "B1", "area_percent_of_strongest": null, "kinetic_energy_and_motion": "Ge 67%, S 18%, Pd 15%"}, {"frequency_cm-1": 208, "symmetry": "B2", "area_percent_of_strongest": null, "kinetic_energy_and_motion": "Ge 65%, Pd 27%"}, {"frequency_cm-1": 215, "symmetry": "A2", "area_percent_of_strongest": null, "kinetic_energy_and_motion": "Ge 59%, Pd 26%, S 15%"}, {"frequency_cm-1": 242, "symmetry": "B1", "area_percent_of_strongest": null, "kinetic_energy_and_motion": "Ge 70%, Pd 28%"}, {"frequency_cm-1": 248, "symmetry": "A2", "area_percent_of_strongest": null, "kinetic_energy_and_motion": "Ge 69%, Pd 29%"}, {"frequency_cm-1": 253, "symmetry": "B2", "area_percent_of_strongest": null, "kinetic_energy_and_motion": "Ge 65%, Pd 21%"}, {"frequency_cm-1": 271, "symmetry": "A1", "area_percent_of_strongest": null, "kinetic_energy_and_motion": "S 85%"}, {"frequency_cm-1": 275, "symmetry": "A2", "area_percent_of_strongest": null, "kinetic_energy_and_motion": "S 80%, Pd 15%"}, {"frequency_cm-1": 277, "symmetry": "B2", "area_percent_of_strongest": null, "kinetic_energy_and_motion": "S 77%, Pd 20%"}, {"frequency_cm-1": 278, "symmetry": "B1", "area_percent_of_strongest": null, "kinetic_energy_and_motion": "S 73%, Pd 23%"}, {"frequency_cm-1": 279, "symmetry": "A1", "area_percent_of_strongest": null, "kinetic_energy_and_motion": "S 64%, Pd 30%"}, {"frequency_cm-1": 292, "symmetry": "B2", "area_percent_of_strongest": null, "kinetic_energy_and_motion": "S 85%"}, {"frequency_cm-1": 296, "symmetry": "A2", "area_percent_of_strongest": null, "kinetic_energy_and_motion": "S 91%"}, {"frequency_cm-1": 298, "symmetry": "B1", "area_percent_of_strongest": null, "kinetic_energy_and_motion": "S 86%"}, {"frequency_cm-1": 332, "symmetry": "A1", "area_percent_of_strongest": null, "kinetic_energy_and_motion": "S 85%; stretches Ge–S"}, {"frequency_cm-1": 348, "symmetry": "B2", "area_percent_of_strongest": null, "kinetic_energy_and_motion": "S 84%, Ge 16%; stretches Ge–S"}, {"frequency_cm-1": 353, "symmetry": "A2", "area_percent_of_strongest": null, "kinetic_energy_and_motion": "S 84%, Ge 15%; stretches Ge–S"}, {"frequency_cm-1": 353, "symmetry": "B1", "area_percent_of_strongest": null, "kinetic_energy_and_motion": "S 86%; stretches Ge–S"}], "optical_modes_by_where_symmetry_allows_them": {"Raman": "9A2", "Raman and infrared": "8A1 + 8B1 + 8B2"}, "mean_electronic_permittivity": 21.97}, "ground_state": {"method": "r²SCAN", "program": "dft", "energy_above_hull_meV_per_atom": 0, "magnetic_order": "none"}, "notes_on_the_results": {"notes": ["In r²SCAN the crystal has almost no gap, so any laser would be in resonance. So the lines' areas are unsettled, and nothing that rests on them counts as a value.", "By the unsettled areas, the line of largest area, at 196 cm⁻¹ and of symmetry A1, has an efficiency of 10069 × 10⁻⁹ per cm and steradian, and 18% of the area of all the transverse lines. Together, they have 54593 × 10⁻⁹ per cm and steradian.", "A spectrum might not resolve the strongest and the line at 197.8 cm⁻¹. As one line, they would have an efficiency of 14771 × 10⁻⁹ per cm and steradian, but only vibrations that symmetry makes equal count as one line here.", "In the vibration at 196 cm⁻¹, with the largest move of an atom taken as 0.1 Å, the first-order changes of length include +0.04 Å for Ge–S (2.30 Å long), −0.10 to −0.05 Å for Pd–Ge (2.47 to 2.48 Å long) and +0.04 to +0.10 Å for Pd–S (2.48 to 2.49 Å long).", "With a least direct gap of only 0.71 eV in r²SCAN, the Raman strengths are rough, and in our test a gap of 1.2 eV gave ZnO the wrong strongest line. They grow fast as a gap narrows, so any error in the gap shows in them, and a laser of 2.33 eV that is near the real gap, or above it, gives other strengths, by resonance.", "The remaining notes are on the crystal's structure and ground state.", "In r²SCAN, a gap as narrow as this crystal's is often half the real one, or less."]}, "run_times": {"this_property": ["r²SCAN DFPT Γ-point phonons, permittivity and Born charges with their ground state (12 atoms, 200 k-points, 648-point k-mesh for the density and further k-points of its own for the field's response): 5.2 min on 16 vCPUs (Intel Xeon).", "r²SCAN DFPT Raman tensors and χ⁽²⁾ with their ground state (12 atoms, 4×4×4 k-mesh, 1,210-point k-mesh for the density and further k-points of its own for the field's response): 26 min on 16 vCPUs (AMD EPYC).", "Together these used 8.2 vCPU-hours."]}}